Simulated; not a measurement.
{"material": "amorphous Dy₀.₇Hf₀.₃O₁.₆₅ on monolayer MoS₂", "family": "amorphous insulators on monolayer channels", "design": {"channel": "MoS2", "host": "Dy", "guest": "Hf", "share": 0.3, "nitrogen": 0}, "what": "one cell of amorphous Dy₀.₇Hf₀.₃O₁.₆₅", "formula": "Dy26Hf11O61", "method": "Quenched from the melt with the learned potential PET-MAD, which also gave the vibrations, and relaxed with its cell in r²SCAN (our DFT code). The gap with vibrations is from one snapshot, so its difference from the gap at rest is noisy. A gap is at Γ. It passes over one filled level for every 20 anions, and up to as many empty ones that are spread over fewer than ten atoms. The optical permittivity is from r²SCAN in VASP.", "check_against_measurements": {"summary": "This method failed its check, against 20 barriers for holes by photoemission on MoS₂ and WS₂ of one or more layers. A change of insulator was 1.31 eV off (root mean square), where 0.5 was allowed and predicting no change gives 1.28. The values were 1.0 eV off, and the worst, one each of TiO₂ and ZnO, 2.5 eV. Three changes of channel on silica were 0.95 eV off, against 0.57. Six conduction edges by internal photoemission were from 0.4 eV too low to 1.4 eV too high. These figures are from before hydrogen was tethered to the anions in the melt. The channel's gap, which the barrier for electrons subtracts, is unchecked, as are the density, the permittivity and the bonds.", "properties": {}}, "known_limit": "Where our DFT code holds a lanthanide's 4f shell in the core, it uses pslibrary's PAW files with an added f projector. That projector was set by agreement with VASP, so a repeat in VASP isn't wholly independent.", "caveats": ["The learned potential treated Dy as Y. DFT has Dy with its 4f shell in the core, so the edges leave out any 4f levels.", "By our own rule, a cell is partly crystallised if its cations' strongest Bragg peak is over half a perfect crystal's. Glassy ones have 0.15 to 0.4 of it, and some lie between.", "The hybrid's gaps of these glasses can miss those of real films by about 2 eV either way. Silica's is 9.9 eV against a measured 8.9 (Afanas'ev and Stesmans, 2000)."], "quench_ps": 14.1, "partly_crystallised": true, "density_g_cm3": 8.38, "optical_permittivity_zz": 3.766, "gap_ev": {"r2scan": 4.196, "hse06": 5.217, "dielectric_dependent_pbe0": 6.095, "dielectric_dependent_pbe0_with_vibrations": 5.924}, "cations": {"Dy": {"anions_around": 6.269, "median_bond_angstrom": 2.286}, "Hf": {"anions_around": 6.0, "median_bond_angstrom": 2.102}}, "largest_force_left_ev_angstrom": 0.02, "structure_from_learned_potential": {"lattice_angstrom": [[11.25, 0.0, 0.0], [0.0, 11.25, 0.0], [0.0, 0.0, 11.25]], "sites_fractional": [["O", 0.1151, 0.4631, 0.7752], ["Hf", 0.8515, 0.8481, 0.0132], ["O", 0.5624, 0.2712, 0.2133], ["O", 0.5753, 0.5895, 0.6651], ["Dy", 0.738, 0.8674, 0.5138], ["Hf", 0.2176, 0.8413, 0.8329], ["O", 0.2188, 0.4208, 0.3338], ["Dy", 0.5386, 0.6188, 0.4693], ["O", 0.4511, 0.9842, 0.1077], ["O", 0.9231, 0.8033, 0.5622], ["Dy", 0.2429, 0.1074, 0.3259], ["O", 0.1736, 0.763, 0.4961], ["O", 0.1849, 0.719, 0.9585], ["O", 0.2241, 0.4602, 0.007], ["O", 0.4981, 0.4947, 0.0432], ["Dy", 0.2149, 0.6226, 0.3674], ["Dy", 0.0449, 0.3566, 0.441], ["Dy", 0.6986, 0.3872, 0.3148], ["O", 0.3856, 0.2236, 0.4039], ["Dy", 0.0529, 0.1024, 0.9247], ["O", 0.9129, 0.9731, 0.8839], ["O", 0.7222, 0.9684, 0.0181], ["Hf", 0.6146, 0.6093, 0.1217], ["Dy", 0.0558, 0.5662, 0.9401], ["O", 0.6792, 0.2567, 0.4641], ["O", 0.435, 0.2686, 0.9482], ["O", 0.3906, 0.8133, 0.8943], ["O", 0.5445, 0.8355, 0.6324], ["O", 0.9606, 0.9511, 0.119], ["Hf", 0.5969, 0.337, 0.6197], ["Hf", 0.3446, 0.3742, 0.4902], ["O", 0.7312, 0.6854, 0.4643], ["Dy", 0.3809, 0.8477, 0.2353], ["O", 0.1951, 0.962, 0.9739], ["O", 0.1021, 0.9709, 0.7455], ["O", 0.4056, 0.9901, 0.365], ["O", 0.8706, 0.4831, 0.3733], ["O", 0.2109, 0.193, 0.8423], ["O", 0.3267, 0.5512, 0.522], ["Hf", 0.5427, 0.0145, 0.6708], ["Dy", 0.8907, 0.6022, 0.198], ["Dy", 0.3438, 0.6234, 0.0174], ["Dy", 0.0454, 0.8842, 0.4195], ["O", 0.0712, 0.542, 0.5041], ["O", 0.3092, 0.7719, 0.6887], ["O", 0.7053, 0.2573, 0.9764], ["Hf", 0.4691, 0.6985, 0.7594], ["O", 0.5314, 0.4239, 0.4691], ["Dy", 0.9252, 0.1142, 0.2294], ["Dy", 0.1199, 0.8298, 0.113], ["O", 0.7333, 0.4642, 0.111], ["O", 0.9895, 0.7074, 0.3316], ["O", 0.3721, 0.0353, 0.651], ["O", 0.7963, 0.9747, 0.6753], ["O", 0.4861, 0.732, 0.1174], ["O", 0.007, 0.2217, 0.0725], ["O", 0.4045, 0.7407, 0.3955], ["Dy", 0.3467, 0.0995, 0.9949], ["Dy", 0.7389, 0.5867, 0.7891], ["O", 0.8405, 0.7604, 0.8465], ["O", 0.8703, 0.0068, 0.4045], ["O", 0.0759, 0.7384, 0.7659], ["Dy", 0.9303, 0.3797, 0.733], ["O", 0.6223, 0.0231, 0.4976], ["O", 0.42, 0.3335, 0.6611], ["Hf", 0.8648, 0.3369, 0.0336], ["O", 0.9441, 0.2594, 0.578], ["Dy", 0.1557, 0.3421, 0.1536], ["Hf", 0.5629, 0.329, 0.0503], ["O", 0.7238, 0.3993, 0.7183], ["O", 0.0699, 0.2109, 0.3127], ["O", 0.974, 0.7113, 0.0602], ["O", 0.882, 0.5661, 0.6554], ["O", 0.3536, 0.5699, 0.8123], ["Hf", 0.9423, 0.8626, 0.738], ["O", 0.8778, 0.476, 0.9034], ["Dy", 0.2003, 0.1262, 0.651], ["O", 0.9072, 0.2288, 0.8621], ["Dy", 0.7445, 0.0972, 0.865], ["O", 0.1964, 0.2994, 0.5587], ["O", 0.2614, 0.1812, 0.1406], ["O", 0.1839, 0.9238, 0.2691], ["O", 0.1736, 0.0175, 0.4936], ["O", 0.8165, 0.2651, 0.2059], ["Dy", 0.8024, 0.1334, 0.5476], ["Dy", 0.3298, 0.8777, 0.5208], ["Hf", 0.9036, 0.6225, 0.4908], ["Dy", 0.2992, 0.3763, 0.8331], ["O", 0.993, 0.4603, 0.1122], ["Dy", 0.5561, 0.8724, 0.9886], ["O", 0.7466, 0.7303, 0.1126], ["O", 0.6078, 0.5663, 0.2874], ["O", 0.5941, 0.6877, 0.8919], ["O", 0.6443, 0.1709, 0.6861], ["Dy", 0.183, 0.6127, 0.6526], ["O", 0.5592, 0.0107, 0.8455], ["Dy", 0.5391, 0.1295, 0.353], ["O", 0.2513, 0.695, 0.1871]]}, "structure_after_r2scan": {"lattice_angstrom": [[11.291, 0.008, 0.097], [0.008, 11.104, 0.088], [0.097, 0.088, 11.324]], "sites_fractional": [["O", 0.1144, 0.4624, 0.7779], ["Hf", 0.8507, 0.8515, 0.0075], ["O", 0.5613, 0.2731, 0.217], ["O", 0.5739, 0.5743, 0.6654], ["Dy", 0.7461, 0.8715, 0.5078], ["Hf", 0.2175, 0.8392, 0.8325], ["O", 0.2185, 0.4201, 0.3357], ["Dy", 0.541, 0.623, 0.4701], ["O", 0.4475, 0.982, 0.099], ["O", 0.9274, 0.8019, 0.5615], ["Dy", 0.2447, 0.1115, 0.3275], ["O", 0.176, 0.7635, 0.496], ["O", 0.184, 0.7177, 0.9601], ["O", 0.2216, 0.4597, 0.0069], ["O", 0.499, 0.4945, 0.048], ["Dy", 0.2192, 0.6221, 0.368], ["Dy", 0.0486, 0.356, 0.4448], ["Dy", 0.7003, 0.3877, 0.3146], ["O", 0.3847, 0.2225, 0.4108], ["Dy", 0.0481, 0.0989, 0.9305], ["O", 0.9082, 0.976, 0.8756], ["O", 0.7195, 0.9706, 0.0151], ["Hf", 0.6147, 0.6093, 0.1247], ["Dy", 0.0549, 0.5672, 0.9398], ["O", 0.6796, 0.2622, 0.4674], ["O", 0.4333, 0.2689, 0.9504], ["O", 0.3897, 0.8081, 0.8917], ["O", 0.5405, 0.8291, 0.6252], ["O", 0.9624, 0.9603, 0.1043], ["Hf", 0.598, 0.3456, 0.6228], ["Hf", 0.3476, 0.3744, 0.4973], ["O", 0.7339, 0.686, 0.4653], ["Dy", 0.3773, 0.8493, 0.2317], ["O", 0.1936, 0.9591, 0.9732], ["O", 0.1021, 0.9697, 0.7455], ["O", 0.4065, 0.9905, 0.3605], ["O", 0.8733, 0.4815, 0.3736], ["O", 0.209, 0.1889, 0.8449], ["O", 0.3264, 0.5524, 0.5245], ["Hf", 0.5439, 0.0113, 0.6682], ["Dy", 0.8881, 0.6052, 0.199], ["Dy", 0.3446, 0.6237, 0.0163], ["Dy", 0.05, 0.8867, 0.4203], ["O", 0.0727, 0.5441, 0.5028], ["O", 0.3077, 0.7683, 0.6882], ["O", 0.703, 0.259, 0.978], ["Hf", 0.4692, 0.6932, 0.757], ["O", 0.5302, 0.4266, 0.4688], ["Dy", 0.9301, 0.1139, 0.2295], ["Dy", 0.1178, 0.8292, 0.1133], ["O", 0.7342, 0.4644, 0.1139], ["O", 0.9897, 0.7121, 0.329], ["O", 0.3736, 0.0321, 0.6522], ["O", 0.7964, 0.973, 0.6703], ["O", 0.4848, 0.7308, 0.1168], ["O", 0.0084, 0.2252, 0.0742], ["O", 0.4031, 0.7388, 0.3911], ["Dy", 0.3398, 0.1002, 0.9947], ["Dy", 0.7409, 0.5834, 0.7897], ["O", 0.8396, 0.7595, 0.8447], ["O", 0.8724, 0.0081, 0.4046], ["O", 0.0748, 0.7356, 0.7701], ["Dy", 0.9334, 0.3784, 0.7354], ["O", 0.6241, 0.0243, 0.4971], ["O", 0.4202, 0.3324, 0.6637], ["Hf", 0.8627, 0.3373, 0.0343], ["O", 0.947, 0.2567, 0.5826], ["Dy", 0.1517, 0.3452, 0.1564], ["Hf", 0.559, 0.3267, 0.0527], ["O", 0.7297, 0.3939, 0.7213], ["O", 0.0696, 0.2123, 0.3143], ["O", 0.9715, 0.7148, 0.059], ["O", 0.883, 0.5639, 0.6538], ["O", 0.3542, 0.5662, 0.8148], ["Hf", 0.9428, 0.8624, 0.7356], ["O", 0.8762, 0.4778, 0.9034], ["Dy", 0.2033, 0.1248, 0.6542], ["O", 0.9065, 0.2304, 0.8687], ["Dy", 0.7412, 0.1015, 0.8621], ["O", 0.1958, 0.3026, 0.565], ["O", 0.2593, 0.1827, 0.1417], ["O", 0.1812, 0.9285, 0.2674], ["O", 0.1785, 0.0175, 0.495], ["O", 0.8148, 0.2605, 0.2068], ["Dy", 0.8023, 0.1374, 0.5476], ["Dy", 0.333, 0.8762, 0.5202], ["Hf", 0.9051, 0.6215, 0.4893], ["Dy", 0.2953, 0.3746, 0.8363], ["O", 0.9894, 0.4634, 0.1115], ["Dy", 0.5557, 0.8698, 0.9839], ["O", 0.7447, 0.7323, 0.109], ["O", 0.6148, 0.5711, 0.2909], ["O", 0.5925, 0.6855, 0.886], ["O", 0.6423, 0.1718, 0.6847], ["Dy", 0.1804, 0.6121, 0.6514], ["O", 0.5632, 0.0048, 0.8394], ["Dy", 0.5387, 0.1321, 0.3571], ["O", 0.2507, 0.6959, 0.1858]]}, "run_times": ["r²SCAN and HSE06 on the channel in our DFT code, 2 runs (3 to 12 atoms): 8 to 30 s each on 16 vCPUs (AMD EPYC, Intel Xeon).", "melt, quench and vibrations of the glass with PET-MAD, 6 runs (98 atoms): 1,525 to 2,389 s each on 4 vCPUs (AMD EPYC).", "r²SCAN relaxation of the glass in our DFT code, 6 runs (98 atoms): 122 to 829 s each on 16 vCPUs (AMD EPYC).", "levels of the glass in our DFT code, once with HSE06 and twice with dielectric-dependent PBE0, 6 runs (98 atoms): 315 to 816 s each on 16 vCPUs (AMD EPYC, Intel Xeon).", "melt and quench of the film with PET-MAD, 16 runs (118 atoms): 1,806 to 2,232 s each on 4 vCPUs (AMD EPYC).", "relaxation of the sheet on the film with PET-MAD and D3, 16 runs (154 atoms): 450 to 944 s each on 4 vCPUs (AMD EPYC).", "r²SCAN+rVV10 relaxation of the stack in our DFT code, 16 runs (154 atoms): 80 to 267 s each on 16 vCPUs (AMD EPYC, Intel Xeon)."]}